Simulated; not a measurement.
{"formula": "Sr2La2O5", "space_group": "Cmce", "property": "Bader charges", "method": {"name": "r²SCAN, with Bader's analysis of the density", "program": "our DFT code", "known_error": "In our tests on over 100 crystals, our DFT code's and VASP's mean charges of an element differed by 0.01 e in the median, and by about 0.3 e at most, in perchlorates, where our DFT code's match a calculation with all the electrons."}, "notes": ["A Bader charge is not an oxidation state: in a salt it's usually smaller, and in an alloy it also counts how the atoms share the space.", "Our own script averages the atoms' charges, and gives any maximum of the density on a bond between two like atoms of a non-metal or metalloid to those atoms.", "The remaining notes are on the crystal's structure and ground state.", "The gap in r²SCAN is typically 20 to 30% too narrow, by our tests."], "structure": {"cell": {"a": 12.277, "b": 6.821, "c": 6.858}, "sites": [["Sr", "8d", 0.2063, 0, 0], ["La", "8f", 0, 0.1673, 0.667], ["O", "4a", 0, 0, 0], ["O", "16g", 0.13, 0.1585, 0.3481]], "relaxed_in": "r²SCAN", "starting_structure": "a calculated one from the Alexandria database"}, "values": {"mean_charges_e": {"Sr": 1.56, "La": 2.03, "O": -1.44}, "mean_basin_volumes_Å3": {"Sr": 17.1, "La": 17.5, "O": 14.9}}, "ground_state": {"method": "r²SCAN", "program": "our DFT code", "energy_above_hull_meV_per_atom": 60, "magnetic_order": "none"}, "run_times": {"this_property": ["Our DFT code, r²SCAN single point with Bader charges (18 atoms, 144 k-points): 30 s on 4 vCPUs (AMD EPYC)."]}}